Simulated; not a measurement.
{"formula": "Y2ScIn", "space_group": "P4/mmm", "property": "a calculation that gave no result", "of": {"calculation": "magnetocrystalline anisotropy", "settings": {"functional": "r2SCAN", "self-consistent": false}}, "method": {"name": "magnetocrystalline anisotropy, for the crystal as relaxed in r²SCAN", "program": "dft"}, "notes": ["The remaining notes are on the crystal's structure and ground state.", "r²SCAN can give a metal moments that are too large, or that the real one lacks, and can choose the wrong order."], "caution": "The crystal's structure or ground state is in some doubt; see the notes after the results.", "structure": {"cell": {"a": 4.811, "c": 4.688}, "sites": [["Y", "2e", 0, 0.5, 0.5], ["Sc", "1a", 0, 0, 0], ["In", "1c", 0.5, 0.5, 0]], "relaxed_in": "r²SCAN", "starting_structure": "a calculated one from the Alexandria database"}, "ground_state": {"method": "r²SCAN", "program": "dft", "energy_above_hull_meV_per_atom": 42, "magnetic_order": "ferromagnetic", "kind_of_order_is_decided_in_this_method": false}, "notes_on_the_results": {"notes": ["The anisotropy is not settled, since the spins' response to spin–orbit coupling could not be solved.", "The remaining notes are on the crystal's structure and ground state.", "The magnetic order is undecided, since the lowest states are too close to rank with confidence."]}, "run_times": {"this_calculation": ["r²SCAN single point with force-theorem magnetic anisotropy, stopped by an error (4 atoms, 432 k-points, spin-polarised): 16 s on 16 vCPUs (AMD EPYC)."]}}